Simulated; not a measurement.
{"formula": "Rh5Zn2GaB2", "space_group": "P4/mbm", "property": "relaxed structure and formation energy", "method": {"name": "r²SCAN", "program": "dft", "known_error": "On alloys and other crystals with few anions or none in our tests, it missed measured formation enthalpies by 0.05 eV per atom and volumes by 1.5% on average. Its competing phases and elements may have used any of our builds. Put on one zero, their energies agreed within 0.13 meV per atom in nine of ten, but about one magnetic run in fifty ended in another state."}, "notes": ["A learned potential took the relaxation's first steps, and DFT finished it. No distortion of lower symmetry was looked for, except any that an order of spins or orbitals brings, so the crystal may be unstable against one.", "The hull is built from a list of measured and predicted phases of these elements, in the same method. Most of those were relaxed by a learned potential and then loosely by DFT, which in a few left the potential's cell as it was.", "In our tests the cohesive energies of 22 transition metals missed by 0.4 eV per atom on average, and a compound carries its elements' errors in proportion.", "The states at the Fermi level are averaged over about 0.1 eV.", "A label such as Rh1 counts that element's sites, in the structure's order.", "Our list of phases has no other structure of this formula, so none was compared."], "values": {"formation_energy_eV_per_atom": -0.519, "energy_above_hull_meV_per_atom": 31, "cohesive_energy_eV_per_atom": 5.06, "band_gap_eV": 0.0, "states_at_fermi_level_per_eV_per_atom": 0.24, "unenhanced_sommerfeld_coefficient_mJ_per_K2_per_mol_of_atoms": 0.56, "density_g_per_cm3": 9.92, "volume_Å3_per_atom": 12.33, "magnetic_order": "none", "dimensions_of_bonding": 3, "is_polar": false, "nearest_neighbours_Å": {"Rh–B": 2.12, "Rh–Ga": 2.54, "Zn–B": 2.58}, "neighbours": {"Rh1": "4 B at 2.20 Å, 4 Zn at 2.71 Å and 6 Rh (4 at 2.75 and 2 at 2.86 Å)", "Rh2": "2 B at 2.12 Å (85° apart), 2 Ga at 2.54 Å, 4 Zn (2 at 2.75 and 2 at 2.92 Å) and 6 Rh at 2.75 to 2.96 Å", "Zn": "3 B (1 at 2.58 and 2 at 2.85 Å), 10 Rh (2 at 2.71, 4 at 2.75 and 4 at 2.92 Å) and 2 Zn at 2.86 Å", "Ga": "8 Rh at 2.54 Å and 2 Ga at 2.86 Å", "B": "6 Rh (4 at 2.12 and 2 at 2.20 Å) and 3 Zn (1 at 2.58 and 2 at 2.85 Å)"}, "shortest_distances_of_other_pairs_Å": {"Zn–Ga": 3.42}, "lowest_mixture_of_other_formulas": [{"formula": "Rh2ZnB", "space_group": "Cmcm", "share_of_atoms": 0.4, "formation_energy_eV_per_atom": -0.48, "structure_is_from": "OQMD"}, {"formula": "Rh2ZnGa", "space_group": "Fm-3m", "share_of_atoms": 0.4, "formation_energy_eV_per_atom": -0.676, "structure_is_from": "the Materials Project"}, {"formula": "RhB", "space_group": "P6_3/mmc", "share_of_atoms": 0.2, "formation_energy_eV_per_atom": -0.435, "structure_is_from": "the Materials Project"}], "energy_above_that_mixture_meV_per_atom": 31}, "structure": {"cell": {"a": 9.279, "c": 2.863}, "sites": [["Rh", "2c", 0, 0.5, 0.5], ["Rh", "8j", 0.0743, 0.2131, 0.5], ["Zn", "4g", 0.1758, 0.6758, 0], ["Ga", "2a", 0, 0, 0], ["B", "4g", 0.3727, 0.8727, 0]], "relaxed_in": "r²SCAN", "before_relaxation": {"source": "a calculated one from the Alexandria database", "space_group": "P4/mbm", "cell": {"a": 9.385, "c": 2.885}, "sites": [["Rh", "2c", 0, 0.5, 0.5], ["Rh", "8j", 0.0731, 0.214, 0.5], ["Zn", "4g", 0.176, 0.676, 0], ["Ga", "2a", 0, 0, 0], ["B", "4g", 0.3727, 0.8727, 0]]}}, "notes_on_the_results": {"notes": ["The formation energy is relative to fcc Rh, hcp Zn, α-Ga and α-rhombohedral B.", "No lower state came from starting with parallel spins.", "Its electrons could fill whole bands, but these overlap the next by at least 1.45 eV."]}, "run_times": {"relaxation_and_ground_state": ["The learned potential PET-MAD, first guess at the structure, which DFT may not use (20 atoms): 10 s on 4 vCPUs (Intel Xeon).", "r²SCAN single point, 4 runs (20 atoms): from 14 s (126 k-points, light settings) to 31 s (126 k-points, spin-polarised, light settings) on 4 vCPUs (Intel Xeon), summing to 1.7 min.", "r²SCAN single point (20 atoms, 352 k-points): 13 s on 16 vCPUs (Intel Xeon).", "r²SCAN relaxation (20 atoms, 144 k-points, 5 steps): 15 s on 16 vCPUs (Intel Xeon).", "r²SCAN single point with band energies (20 atoms, 180 k-points, bands at 120 k-points): 21 s on 16 vCPUs (Intel Xeon).", "Together these used 20 vCPU-minutes."]}}